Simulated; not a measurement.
{"material": "amorphous As₁₁Ge₁₁Se₆₂Te₁₆", "nominal_atomic_percent": {"As": 11.0, "Ge": 11.0, "Se": 62.0, "Te": 16.0}, "how_its_cells_were_made": "A learned potential (a NEP) cooled 6 melts of about 100 atoms (starting temperature 1200 K) at 0.7 K/ps, under 0.3 GPa, and another, PET-MAD, annealed them. VASP, in r²SCAN+rVV10 without spin, then relaxed each glass's atoms and volume at 0 K. The melts were cooled under a load, which was chosen to bring six trial glasses near their measured densities. So fast a quench leaves more disorder than a real glass has, and the composition may really crystallise or unmix.", "cells": 6, "density": {"method": "The volume that VASP's r²SCAN+rVV10 gave after the learned potential's quench.", "known_error": "It was about 4% under the measured density in 32 chalcogenide glasses and films.", "g_per_cm3": 4.56}, "thermal_conductivity": {"method": "Calculated by the harmonic theory of Allen and Feldman, in r²SCAN+rVV10 without spin, by our plane-wave PAW DFT code. That relaxed each cell's atoms again at its volume, to 0.003 eV/Å, and found its force constants by perturbation theory, at 300 eV and Γ. They were interpolated to 4×4×4 wavevectors, with the long-ranged forces of the Born charges. A mode's diffusivity sums its couplings to the others by the heat flux, and we gave that sum's delta function a Gaussian's standard deviation of 0.34 to 0.36 meV, which is four spacings of the lower half of the modes. The modes have Bose–Einstein statistics, and the structure is frozen at every temperature. Anharmonicity, the long free paths of sound waves, any electrons' heat and a film's interfaces are left out.", "known_error": "It usually reads low, and it failed its check on changes. For about 35 chalcogenide glasses and films at room temperature, it gave a median of about 0.75 of the measured value, and 0.6 to 1.15 for eight in ten. Most bulk selenides read about 0.7, as did Ge₂Sb₂Te₅, the best-measured film, while one laboratory's films and two Te-rich glasses mostly read high. It followed the changes among bulk Ge–Ga–Se glasses, but among like tellurides it did worse than assuming none. Other temperatures are unchecked, and many such glasses soften or crystallise below 600 K.", "numerical_tests": "In tests on about ten chalcogenide cells, another k-point moved the value at 300 K by up to 4%, and the recommended 500 eV by about 1% at most. Leaving out the Born charges' forces lowered it by 2 to 6%. VASP's force constants, with our own sum, gave 7% more in one cell. Twice the atoms moved GeSe₂'s by −1 ± 3%.", "cautions": ["Some of these results are doubtful; see the notes after them."], "at_300_k_w_per_m_k": 0.136, "its_standard_error_over_the_cells": 0.002, "by_cell_at_300_k_w_per_m_k": {"1": 0.136, "2": 0.136, "3": 0.132, "4": 0.14, "5": 0.144, "6": 0.131}, "thermal_diffusivity_at_300_k_mm2_per_s": 0.108, "by_temperature_w_per_m_k": {"100 K": 0.126, "150 K": 0.132, "200 K": 0.134, "250 K": 0.136, "300 K": 0.136, "400 K": 0.137, "500 K": 0.138, "600 K": 0.138}, "notes_on_the_results": {"cautions": ["In cells 1, 5 and 6, some interpolated modes away from Γ are imaginary, and are left out."]}}, "minimum_thermal_conductivity": {"method": "Cahill and Pohl's formula, for comparison, with the speeds of sound from Voigt's averages of VASP's r²SCAN+rVV10 elastic constants. For those a learned potential proposed how the ions follow a strain.", "known_error": "It reads high. For about 35 chalcogenides, the value at 300 K was a median 1.3 times the measured one, and 1.1 to 2.1 for eight in ten. Such cells' Young's moduli average about 14% under the measured ones, so the speeds are probably a little low.", "longitudinal_and_transverse_speeds_km_per_s": [2.13, 1.13], "at_300_k_w_per_m_k": 0.24, "at_high_temperature_w_per_m_k": 0.25}, "thermodynamics": {"method": "Our harmonic sums over the same r²SCAN+rVV10 modes of our DFT code, at constant volume.", "known_error": "They weren't checked against measurements. They leave out anharmonicity, expansion, the glass transition and the configurational entropy.", "heat_capacity_j_per_g_k": {"100 K": 0.209, "150 K": 0.245, "200 K": 0.263, "250 K": 0.272, "300 K": 0.278, "400 K": 0.283, "500 K": 0.286, "600 K": 0.288}, "vibrational_entropy_at_300_k_j_per_k_and_mole_of_atoms": 43.5, "zero_point_energy_mev_per_atom": 24.9}, "vibrations": {"method": "Our sums over the same harmonic r²SCAN+rVV10 modes and Allen–Feldman diffusivities of our DFT code, with the cells pooled. A participation ratio is 1 where all atoms share a mode's energy equally.", "known_error": "They weren't checked against measurements. In four cells of various glasses, VASP's wavenumbers agreed within about 5 cm⁻¹ (root mean square). So small a cell describes the lowest band poorly, and overstates a localised mode's participation ratio.", "columns": ["per cent of the modes", "their mean diffusivity in mm²/s", "per cent of the conductivity at 300 K", "their mean participation ratio at Γ", "per cent of the infrared intensity at Γ, by the Born charges of every cell"], "by_wavenumber_per_cm": {"0 to 20": [3.6, 0.422, 14.8, 0.37, 0.3], "20 to 40": [10.3, 0.253, 25.3, 0.45, 1.2], "40 to 60": [11.9, 0.189, 21.7, 0.45, 2.5], "60 to 80": [11.6, 0.144, 16.1, 0.45, 3.1], "80 to 100": [10.3, 0.097, 9.6, 0.39, 3.8], "100 to 120": [8.3, 0.064, 5.1, 0.32, 3.9], "120 to 140": [4.4, 0.033, 1.4, 0.18, 2.7], "140 to 160": [1.7, 0.011, 0.2, 0.07, 2.3], "160 to 180": [2.4, 0.012, 0.3, 0.06, 6.0], "180 to 200": [5.1, 0.019, 0.9, 0.1, 8.8], "200 to 220": [6.2, 0.018, 1.0, 0.11, 12.4], "220 to 240": [6.7, 0.021, 1.2, 0.11, 14.3], "240 to 260": [6.2, 0.023, 1.2, 0.11, 15.3], "260 to 280": [5.9, 0.018, 0.9, 0.11, 11.5], "280 to 300": [4.1, 0.014, 0.5, 0.08, 8.7], "300 to 320": [1.3, 0.01, 0.1, 0.07, 3.1], "320 to 340": [0.1, 0.001, 0.0, 0.03, 0.2]}}, "dielectric_response": {"method": "Perturbation theory in r²SCAN+rVV10 by our DFT code, on one shifted k-point, with the ions' part from the harmonic modes at Γ. One soft mode can dominate that part in a cell, so these are medians over every cell.", "known_error": "These weren't checked against measurements, and defect levels in a quenched cell's gap can inflate them. In 99 chalcogenide cells the electronic constant was a median 6% above that of a method in VASP, and the static one 9%. In every cell, the program warned that the k-points may be too few for this response.", "electronic_dielectric_constant": 8.67, "static_dielectric_constant": 13.4, "mean_born_charges_e": {"As": 1.82, "Ge": 2.58, "Se": -0.98, "Te": 0.71}}, "run_times": ["r²SCAN+rVV10 relaxation, perturbation theory with a field and Allen–Feldman sums in our DFT code, 6 runs (98 to 102 atoms): 1,002 to 3,530 s each on 16 vCPUs (AMD EPYC)."]}